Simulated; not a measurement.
{"formula": "NbPt6Cu", "space_group": "P4/mmm", "property": "optical response and colour of a metal", "method": {"name": "r²SCAN", "program": "dft", "known_error": "In our tests on 21 metals, its reflectance near 633 nm missed the measured one by 4 percentage points in the median, but by 19 to 28 in copper, TiN and AuAl₂, and in an earlier test by 38 in VN."}, "notes": ["The spectrum is that of independent particles, without local fields or spin–orbit coupling. The free electrons' damping isn't calculated, but taken as 0.1 eV. The transitions between bands are smeared by 0.1 eV, and their lifetimes, which would smooth peaks and dips, are left out.", "A reflectance is a flat surface's at normal incidence, and the colour is that of its mirror reflection in daylight. They and ε are means over polarisations. The film is free-standing and has that mean ε, and the sunlight is AM1.5G. The sphere is far smaller than the wavelength, and a value for a range is a mean over photon energy.", "The lowest plasmon is taken as the first energy at which ε₁ rises through zero with an ε₂ under 2, or under 5 if that zero is sharp."], "values": {"unscreened_plasma_energy_of_free_electrons_eV": 4.34, "least_unscreened_plasma_energy_over_polarisations_eV": 3.89, "polarisation_of_plasmon_and_onset": "across c", "lowest_plasmon_eV": null, "interband_onset_eV": null, "reflectance_percent": {"450 nm": 67, "550 nm": 70, "633 nm": 65, "650 nm": 64}, "permittivity_at_633_nm": {"ε1": 8.9, "ε2": 48}, "interband_ε2": {"0.5 eV": 30, "0.75 eV": 42, "1 eV": 61, "1.25 eV": 50, "1.5 eV": 39, "2 eV": 49, "3 eV": 19, "5 eV": 7.0}, "colour_CIELAB": {"L*": 86, "a*": -3, "b*": 2, "C*": 3}, "sunlight_absorbed_by_an_opaque_piece_percent": 35, "daylight_through_a_10_nm_film_percent": 8, "width_of_hyperbolic_range_eV": 0.0, "absorption_of_a_small_sphere_in_water_um2_per_um3": {"400 to 700 nm": 8.6, "700 to 1350 nm": 2.9}, "mean_interband_ε2_from_800_to_2500_nm": 46}, "structure": {"cell": {"a": 3.943, "c": 7.729}, "sites": [["Nb", "1a", 0, 0, 0], ["Pt", "1c", 0.5, 0.5, 0], ["Pt", "1d", 0.5, 0.5, 0.5], ["Pt", "4i", 0, 0.5, 0.2508], ["Cu", "1b", 0, 0, 0.5]], "relaxed_in": "r²SCAN", "starting_structure": "a guess, made by putting other elements into another crystal's structure, and relaxing or resizing it with learned potentials"}, "ground_state": {"method": "r²SCAN", "program": "dft", "energy_above_hull_meV_per_atom": 0, "magnetic_order": "none"}, "notes_on_the_results": {"notes": ["The free electrons' plasma energy is 4.34 eV (4.5 across c and 3.9 along c). The plasmon is given for light polarised across c, where the crystal conducts best. That polarisation's ε₁ first rises through zero at 0.61 eV, but with an ε₂ of 43 that is too damped to count as a plasmon. That polarisation has no plasmon up to 24 eV.", "Up to 8 eV, the mean ε₂ of the transitions between bands has local peaks of 61 at 1.0 eV and 50 at 2.0 eV. For light polarised across c, the ε₂ of the transitions between bands is already over 1 at 0.3 eV, the lowest energy that is looked at, so no onset is given.", "The absorption of a small sphere of it in water has no strong, clear peak between 0.5 and 5 eV, but rises to 71 μm² per μm³ by 5 eV. The sphere's plasmon needs ε₁ near −3.5 and a small ε₂.", "From 0.52 eV to 0.60 eV, ε₁ is negative for one polarisation and positive for another, and that is the widest of several such stretches. But to count as hyperbolic it has to be larger in size than ε₂ in both, and no such range is 0.05 eV wide. Within that stretch it comes nearest at 0.56 eV, where ε is −11 + 44i across c and 11 + 37i along c."]}, "run_times": {"this_property": ["r²SCAN single point with independent-particle optics (8 atoms, 486 k-points, 144 bands, k·p interpolation between the k-points): 2.0 min on 4 vCPUs (AMD EPYC)."]}}